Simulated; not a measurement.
{"formula": "Sb5O6(PO4)", "space_group": "P2_12_12_1", "property": "orbital make-up of the electronic states", "method": {"name": "r²SCAN, with Löwdin's projections of the states", "program": "our DFT code", "known_error": "In our tests on 61 crystals, our DFT code and VASP agreed within 0.05 eV on a centre and 1 point on a share nine times in ten, but another choice of orbitals often changes a share by 10 to 60% of itself, and typically moves a centre by 0.1 eV, or by 0.3 for an early metal's d and 0.7 for a metal's p."}, "notes": ["Our DFT code projects the states on free atoms' orbitals, made orthogonal by Löwdin's method, and our own script averages over energy, so counts and shares are approximate.", "A shell's centre is the mean energy of the middle 80% of its filled states, over all its element's atoms, and its marks are the means around their 10% and 90% points. Its count includes its share of the bonds, so a formally empty shell has one too.", "What a shell has below the lowest energy that is counted, as in the 2s bands of N, O and F, is left out, so its count can be short.", "Energies are from the valence-band top, and states are counted down to −12 eV, or −17 for Sb 5s. A shell may have gaps between its marks, so its centre is a mean and needn't be a level. Weight in a distant band can pull a mark far out, and the centre too.", "The shares of the highest filled and the lowest empty state are means over any states that are degenerate with them. Those within 0.3 eV can differ, since a flatter band nearby can outweigh that state.", "The rest of the states lies in shells that aren't named, such as most elements' outer s, or in no orbital, as between the atoms.", "These states are calculated without spin–orbit coupling, which would split Sb 5p.", "The remaining notes are on the crystal's structure and ground state.", "The gap in r²SCAN is typically 20 to 30% too narrow, by our tests."], "structure": {"cell": {"a": 6.838, "b": 7.187, "c": 20.028}, "sites": [["Sb", "4a", 0.0903, 0.2305, 0.1456], ["Sb", "4a", 0.0915, 0.4957, 0.8047], ["Sb", "4a", 0.1092, 0.5339, 0.5004], ["Sb", "4a", 0.1244, 0.7232, 0.1886], ["Sb", "4a", 0.1493, 0.979, 0.8393], ["P", "4a", 0.0967, 0.0952, 0.5271], ["O", "4a", 0.0323, 0.9803, 0.3434], ["O", "4a", 0.0674, 0.6308, 0.2803], ["O", "4a", 0.0668, 0.1767, 0.5973], ["O", "4a", 0.0764, 0.4707, 0.9944], ["O", "4a", 0.1127, 0.2611, 0.4757], ["O", "4a", 0.1215, 0.6288, 0.4099], ["O", "4a", 0.1546, 0.09, 0.7463], ["O", "4a", 0.1502, 0.454, 0.7025], ["O", "4a", 0.2166, 0.0222, 0.0222], ["O", "4a", 0.2256, 0.737, 0.7999]], "relaxed_in": "r²SCAN", "starting_structure": "a measured one from the Crystallography Open Database"}, "values": {"filled_shells": {"Sb 5s": {"electrons_per_atom": 1.6, "centre_eV": -5.85, "lower_mark_eV": -9.5, "upper_mark_eV": -0.4}, "Sb 5p": {"electrons_per_atom": 1.5, "centre_eV": -3.56, "lower_mark_eV": -6.3, "upper_mark_eV": -0.5}, "P 3p": {"electrons_per_atom": 1.1, "centre_eV": -5.31, "lower_mark_eV": -7.1, "upper_mark_eV": -2.8}, "O 2p": {"electrons_per_atom": 5.0, "centre_eV": -3.15, "lower_mark_eV": -7.1, "upper_mark_eV": -0.9}}, "shares_within_0.3_eV_of_the_valence_band_top_percent": {"O 2p": 57, "Sb 5s": 24, "Sb 5p": 17, "the rest": 2}, "shares_within_0.3_eV_of_the_conduction_band_bottom_percent": {"Sb 5p": 67, "O 2p": 12, "Sb 5s": 3, "the rest": 17}, "shares_of_the_highest_filled_state_percent": {"O 2p": 51, "Sb 5s": 27, "Sb 5p": 19, "the rest": 3}, "shares_of_the_lowest_empty_state_percent": {"Sb 5p": 68, "O 2p": 10, "Sb 5s": 5, "the rest": 17}}, "ground_state": {"method": "r²SCAN", "program": "our DFT code", "energy_above_hull_meV_per_atom": 6, "magnetic_order": "none"}, "run_times": {"this_property": ["Our DFT code, r²SCAN single point with density of states (64 atoms, 48 k-points, 192-point k-mesh for the density of states): 8.8 min on 16 vCPUs (AMD EPYC)."]}}